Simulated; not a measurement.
{"formula": "SrMg22Ga6", "space_group": "Fm-3m", "property": "relaxed structure and formation energy", "method": {"name": "r²SCAN", "program": "dft", "known_error": "On alloys and other crystals with few anions or none in our tests, it missed measured formation enthalpies by 0.05 eV per atom and volumes by 1.5% on average. Its competing phases and elements may have used any of our builds. Put on one zero, their energies agreed within 0.13 meV per atom in nine of ten, but about one magnetic run in fifty ended in another state."}, "notes": ["A learned potential took the relaxation's first steps, and DFT finished it. No distortion of lower symmetry was looked for, except any that an order of spins or orbitals brings, so the crystal may be unstable against one.", "The hull is built from a list of measured and predicted phases of these elements, in the same method. Most of those were relaxed by a learned potential and then loosely by DFT, which in a few left the potential's cell as it was.", "The states at the Fermi level are averaged over about 0.1 eV.", "A label such as Mg1 counts that element's sites, in the structure's order.", "The formation energy is relative to fcc Sr (ferromagnetic in r²SCAN, unlike the real metal; the moments lower that metal by about 8 meV per Sr atom), hcp Mg and α-Ga.", "Our list of phases has no other structure of this formula, so none was compared."], "values": {"formation_energy_eV_per_atom": -0.085, "energy_above_hull_meV_per_atom": 51, "cohesive_energy_eV_per_atom": 2.03, "band_gap_eV": 0.0, "states_at_fermi_level_per_eV_per_atom": 0.31, "unenhanced_sommerfeld_coefficient_mJ_per_K2_per_mol_of_atoms": 0.74, "density_g_per_cm3": 2.64, "volume_Å3_per_atom": 22.57, "magnetic_order": "none", "dimensions_of_bonding": 3, "is_polar": false, "nearest_neighbours_Å": {"Mg–Ga": 2.7, "Mg–Mg": 2.9, "Sr–Mg": 3.42}, "neighbours": {"Sr": "12 Mg at 3.42 Å and 6 Ga at 3.61 Å", "Mg1": "4 Mg at 3.14 Å [tetrahedron]", "Mg2": "3 Ga at 2.83 Å and 10 Mg (1 at 3.14, 3 at 3.26 and 6 at 3.37 Å)", "Mg3": "2 Ga at 2.70 Å, 9 Mg (1 at 2.90, 4 at 3.37 and 4 at 3.42 Å) and 1 Sr at 3.42 Å", "Ga": "8 Mg (4 at 2.70 and 4 at 2.83 Å) and 1 Sr at 3.61 Å"}, "lowest_mixture_of_other_formulas": [{"formula": "Mg5Ga2", "space_group": "Ibam", "share_of_atoms": 0.483, "formation_energy_eV_per_atom": -0.142, "structure_is_from": "the Materials Project"}, {"formula": "Mg", "share_of_atoms": 0.345}, {"formula": "SrMg2Ga2", "space_group": "I4/mmm", "share_of_atoms": 0.172, "formation_energy_eV_per_atom": -0.39, "structure_is_from": "OQMD"}], "energy_above_that_mixture_meV_per_atom": 51}, "structure": {"cell": {"a": 13.783}, "sites": [["Sr", "4a", 0, 0, 0], ["Mg", "8c", 0.25, 0.25, 0.25], ["Mg", "32f", 0.3817, 0.3817, 0.3817], ["Mg", "48h", 0, 0.1757, 0.1757], ["Ga", "24e", 0.2623, 0, 0]], "relaxed_in": "r²SCAN", "before_relaxation": {"source": "a calculated one from the Alexandria database", "space_group": "Fm-3m", "cell": {"a": 13.877}, "sites": [["Sr", "4a", 0, 0, 0], ["Mg", "8c", 0.25, 0.25, 0.25], ["Mg", "32f", 0.3805, 0.3805, 0.3805], ["Mg", "48h", 0, 0.1759, 0.1759], ["Ga", "24e", 0.2633, 0, 0]]}}, "notes_on_the_results": {"notes": ["No moments survive from a start with parallel spins."]}, "run_times": {"relaxation_and_ground_state": ["The learned potential PET-MAD, first guess at the structure, which DFT may not use (29 atoms): 19 s on 4 vCPUs (AMD EPYC).", "r²SCAN single point, 2 runs (29 atoms): 20 s (4×4×4 k-mesh, light settings) and 25 s (16 k-points, spin-polarised) on 4 vCPUs (Intel Xeon).", "r²SCAN single point, 2 runs (29 atoms): 11 s (5×5×5 k-mesh) and 13 s (4×4×4 k-mesh, spin-polarised, light settings) on 16 vCPUs (Intel Xeon).", "r²SCAN relaxation (29 atoms, 4×4×4 k-mesh, 4 steps): 13 s on 16 vCPUs (Intel Xeon).", "r²SCAN single point with band energies (29 atoms, 4×4×4 k-mesh, bands at 32 k-points): 20 s on 16 vCPUs (Intel Xeon).", "Together these used 19 vCPU-minutes."]}}